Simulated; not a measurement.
{"property": "hyperfine couplings of a paramagnetic defect, as ESR and ENDOR would see them", "host": "monoclinic HfO₂", "formula": "HfO2", "defect": "N on a site of O next to Sc on a site of Hf", "symbol": "N_O–Sc_Hf", "charge": 1, "spin_S": "1/2", "lies_on": "site 2 of O's 2 kinds (3 Hf at a mean 2.08 Å in the crystal)", "method": "Every coupling is calculated by DFT, and not measured, in the plane-wave PAW program VASP 6.6.1 (a patched build), with the tensors as in Szász, Hornos, Marsman and Gali (Phys. Rev. B 88, 075202). Each is under its method's name: the screened hybrid HSE06; DD-PBE0, an unscreened hybrid with a share of 1/ε∞ = 0.22 of exact exchange (with ε∞ from r²SCAN in our DFT code); the meta-GGA r²SCAN; or the GGA PBEsol. With less exact exchange a trapped carrier tends to spread further. The cell has 144 sites, on r²SCAN's lattice from our DFT code, with the Γ point alone, a cutoff of 400 eV and the PAW files Hf_sv, N, O and Sc_sv. The starting structure and the spin came from an earlier search over sites, shapes and spins, in r²SCAN and HSE06 in our DFT code. HSE06 relaxed it at that spin, aiming at forces under 0.05 eV/Å. Each method was then made self-consistent at that one structure and spin, from HSE06's orbitals. The contact term includes VASP's perturbative term for the core's polarisation at N, O and Sc, which VASP finds with a GGA's potential in every method. It leaves out the frozen core's polarisation at Hf. No quadrupole coupling is given for Hf, as the field gradient there depends too much on the PAW file or on spin–orbit coupling. The calculation is scalar-relativistic, with no spin–orbit coupling, and so has no g shift and no orbital term. It has no vibrations either. Nuclear spins, moments and abundances are from EasySpin's table, after Stone (IAEA INDC(NDS)-0658 and 0650).", "lab_check": "For nuclei other than transition-metal guests' own, the method passed its check against 73 measured couplings of 45 centres: HSE06's median error in a coupling's size was 7%, with 65 within 30%. DD-PBE0's was 7%, r²SCAN's 10% and PBEsol's 19%. HSE06's median error in 16 measured quadrupole couplings' sizes was 8%, and 58 of 71 centres had the point group of their source's model. Signs weren't checked, and many of the measured values were read from abstracts or from others' tables. Another 8 measured centres have no finished calculation.", "known_error": "In tests in HSE06 on a few centres, the largest coupling of the atom with the most spin changed by up to 7% in a cell twice as large (5 centres, in SiC, AlN, Si₃N₄ and HfO₂), by up to 3% with a higher cutoff and finer grids (9 centres), and by under 1% when relaxed further (10). In the first two of those tests, weaker couplings changed by up to 11% and 6%. All of those were at the Γ point. For five more centres in smaller cells of InGaZnO₄, In₂O₃ and ZnO, three of them at a mean-value point, the higher cutoff and finer grids changed none by over 4%. In narrower gaps the spin reaches further, and the errors are larger: for Se⁺ in Si, in PBEsol, 512 sites on a mesh changed the nearest Si's coupling by about 20%, and a weaker one by over a factor of two. Each PAW file was tested on a few small radicals or free ions, against all-electron X2C in PySCF in the same functional, with the coupling's operator by our own code. Each isotope below has VASP's error in a for the worst test with s-like spin, and for the worst with pure p or d spin, whose a comes from polarisation alone, where there was such a test. Those errors are percentages of the all-electron HSE06 value, and a positive one lies on the side away from zero. With p or d spin, much of r²SCAN's and PBEsol's difference from HSE06 in a is this error in the core's treatment, so b and the atoms' spins compare the functionals more fairly. The field gradients weren't tested in that way. Quadrupole couplings of B, Zn, Ga, Ge and In may be somewhat off. Searching 61 defects again, with three times the random moves, found a lower state at 7 of their 183 stable charges (4%).", "definitions": "Couplings are for H = S·A·I, with the state's whole spin S, and include the sign of the isotope's magnetic moment. The isotropic part a is the contact term. The axial part b is half of the dipolar principal value of largest size, so an axial tensor has a + 2b along its axis and a − b across it. At g = 2, 28.0 MHz splits a line by 1 mT. Vzz is the electric field gradient's principal value of largest size, and η is |Vxx − Vyy|/|Vzz|. In the methods other than HSE06, b and Vzz are from the principal values whose axes lie nearest to HSE06's. An atom's spin is the net spin, in electrons, of all the space that is nearer to it than to any other atom, so a vacancy's is shared among its neighbours. The parts by angular momentum are those within its PAW sphere, which misses much of a diffuse orbital and can take in some of a neighbour's. Places are in Å from the defect's middle. They and the axes are in the Cartesian frame of the primitive cell below. A small v is a vacancy.", "structure_in_HSE06": {"in_words": "One N lies 0.85 Å from a 3-fold site of O, with 1 O at 1.39 Å, 1 Sc at 2.13 Å and 1 Hf at 2.22 Å. One Sc lies on a 7-fold site of Hf, with 6 O at 2.05 to 2.26 Å and 1 N at 2.13 Å. Those two atoms are 2.13 Å apart.", "atoms_as_element_x_y_z_spin": ["N 0.67 -0.83 0.09 0.79", "Sc -0.67 0.83 -0.09 0.00", "O 0.50 -0.42 1.40 0.11", "O -1.25 2.18 -1.51 0.00", "O 1.19 1.75 0.26 0.02", "O -1.66 2.22 1.17 0.00", "O -2.08 -0.47 0.99 0.00", "Hf 2.49 -2.00 -0.41 0.00", "O -1.56 -0.41 -1.70 0.00", "O 3.12 -0.48 0.92 0.01", "O 1.22 -3.48 0.24 0.03"]}, "spin_on_all_atoms_by_element": {"HSE06": {"Hf": 0.01, "N": 0.79, "O": 0.2, "Sc": 0.0}, "DD-PBE0": {"Hf": 0.01, "N": 0.79, "O": 0.2, "Sc": 0.0}, "r²SCAN": {"Hf": 0.01, "N": 0.78, "O": 0.21, "Sc": -0.01}, "PBEsol": {"Hf": 0.02, "N": 0.72, "O": 0.26, "Sc": 0.0}}, "isotopes": {"¹⁴N": {"I": "1", "γ/2π_MHz/T": 3.078, "Q_barn": 0.02044, "natural_abundance_percent": 99.632, "tests_on_radicals": {"with s-like spin": {"all_electron_a_in_HSE06_MHz": 127, "VASP's_error_percent": {"HSE06": 2, "r²SCAN": 13, "PBEsol": 5}}, "with pure p spin": {"all_electron_a_in_HSE06_MHz": 26.2, "VASP's_error_percent": {"HSE06": 6, "r²SCAN": 67, "PBEsol": 22}}, "VASP's_error_in_b_in_HSE06_percent": 3}}, "⁴⁵Sc": {"I": "7/2", "γ/2π_MHz/T": 10.359, "Q_barn": -0.22, "natural_abundance_percent": 100.0, "tests_on_radicals": {"with pure d spin": {"all_electron_a_in_HSE06_MHz": -230, "VASP's_error_percent": {"HSE06": 3, "r²SCAN": -24, "PBEsol": 4}}, "with s-like spin": {"all_electron_a_in_HSE06_MHz": 1569, "VASP's_error_percent": {"HSE06": -4, "r²SCAN": 1, "PBEsol": -4}}, "VASP's_error_in_b_in_HSE06_percent": 13}}, "¹⁷O": {"I": "5/2", "γ/2π_MHz/T": -5.774, "Q_barn": -0.0256, "natural_abundance_percent": 0.038, "tests_on_radicals": {"with s-like spin": {"all_electron_a_in_HSE06_MHz": -275, "VASP's_error_percent": {"HSE06": 3, "r²SCAN": 15, "PBEsol": 6}}, "with pure p spin": {"all_electron_a_in_HSE06_MHz": -58.8, "VASP's_error_percent": {"HSE06": 5, "r²SCAN": 69, "PBEsol": 19}}, "VASP's_error_in_b_in_HSE06_percent": 2}}, "¹⁷⁷Hf": {"I": "7/2", "γ/2π_MHz/T": 1.728, "Q_barn": 3.37, "natural_abundance_percent": 18.6, "tests_on_radicals": {"with pure d spin": "none", "with s-like spin": {"all_electron_a_in_HSE06_MHz": 511, "VASP's_error_percent": {"HSE06": 10, "r²SCAN": 10, "PBEsol": 12}}, "VASP's_error_in_b_in_HSE06_percent": -7}}}, "about_the_shells": "No symmetry was imposed on the runs. The approximate point group has those of the crystal's operations that keep the nearby atoms within 0.07 Å (0.2 Å in a flexible network, if its bonds match), and the main spins and their couplings within 15%, in HSE06 or on a mesh if one was run. Spins and tensors are averaged over it, since the supercell and its k-point often have less symmetry than the defect. Where they split like nuclei by more than that, the group found is too low. A shell is the nuclei of one element that lie about as far from the defect's middle and whose principal values match within about 5% of the largest, by symmetry or by chance. Its values are their mean, and its place, neighbours and axis are those of one of them. Only the defect's own atoms, those with the most spin and the most strongly coupled are given, and none that lies nearly as close to the defect's image in the next cell. The values are for one frozen structure, whose spin can be gathered on fewer atoms than ESR finds. A real centre that hops or tunnels between like distortions shows their average, and one on another of the host's sites may differ.", "approximate_point_group": "C1", "shells": [{"nucleus": "¹⁴N", "count": 1, "role": "the defect's own and the one with the most spin in HSE06", "place_Å": "0.67 -0.83 0.09", "neighbours": "1 O at 1.39 Å, 1 Sc at 2.13 Å and 1 Hf at 2.22 Å", "spin_on_each_atom": {"HSE06": 0.792, "DD-PBE0": 0.786, "r²SCAN": 0.777, "PBEsol": 0.716}, "spin_in_its_sphere_in_HSE06": {"s": 0.022, "p": 0.527}, "isotropic_a_MHz": {"HSE06": 33.1, "DD-PBE0": 31.5, "r²SCAN": 58.6, "PBEsol": 21.5}, "core's_part_of_a_in_HSE06_MHz": -40.4, "axial_b_MHz": {"HSE06": 40.5, "DD-PBE0": 40.2, "r²SCAN": 40.7, "PBEsol": 36.1}, "principal_values_in_HSE06_MHz": [114, -8.62, -6.11], "axis_of_b_in_HSE06": "0.60 0.79 -0.14", "quadrupole_coupling_eQVzz/h_MHz": {"HSE06": -7.33, "DD-PBE0": -7.31, "r²SCAN": -7.29, "PBEsol": -6.78}, "η_in_HSE06": 0.49}, {"nucleus": "⁴⁵Sc", "count": 1, "role": "the defect's own", "place_Å": "-0.67 0.83 -0.09", "from_the_nearest_atom_with_the_most_spin_Å": 2.13, "neighbours": "6 O at 2.05 to 2.26 Å and 1 N at 2.13 Å", "spin_on_each_atom": {"HSE06": -0.003, "DD-PBE0": -0.003, "r²SCAN": -0.005, "PBEsol": -0.001}, "spin_in_its_sphere_in_HSE06": {"s": -0.001, "p": -0.001, "d": -0.006}, "isotropic_a_MHz": {"HSE06": -5.85, "DD-PBE0": -5.52, "r²SCAN": -7.93, "PBEsol": -3.56}, "core's_part_of_a_in_HSE06_MHz": 1.07, "axial_b_MHz": {"HSE06": 1.48, "DD-PBE0": 1.5, "r²SCAN": 1.51, "PBEsol": 1.61}, "principal_values_in_HSE06_MHz": [-8.14, -6.52, -2.88], "axis_of_b_in_HSE06": "0.91 -0.29 -0.31", "quadrupole_coupling_eQVzz/h_MHz": {"HSE06": 21.7, "DD-PBE0": 21.8, "r²SCAN": 22.1, "PBEsol": 21.7}, "η_in_HSE06": 0.53}, {"nucleus": "¹⁷O", "count": 1, "place_Å": "0.50 -0.42 1.40", "from_the_nearest_atom_with_the_most_spin_Å": 1.39, "neighbours": "1 N at 1.39 Å, 2 Hf at 2.25 to 2.26 Å and 1 Sc at 2.26 Å", "spin_on_each_atom": {"HSE06": 0.112, "DD-PBE0": 0.113, "r²SCAN": 0.114, "PBEsol": 0.128}, "spin_in_its_sphere_in_HSE06": {"s": 0.002, "p": 0.08}, "isotropic_a_MHz": {"HSE06": -12.1, "DD-PBE0": -11.3, "r²SCAN": -23.1, "PBEsol": -5.88}, "core's_part_of_a_in_HSE06_MHz": 15.0, "axial_b_MHz": {"HSE06": -20.9, "DD-PBE0": -21.0, "r²SCAN": -20.4, "PBEsol": -22.1}, "principal_values_in_HSE06_MHz": [-53.8, 10.6, 7.02], "axis_of_b_in_HSE06": "0.55 0.82 -0.16", "quadrupole_coupling_eQVzz/h_MHz": {"HSE06": -11.8, "DD-PBE0": -11.7, "r²SCAN": -11.8, "PBEsol": -10.8}, "η_in_HSE06": 0.55}, {"nucleus": "¹⁷⁷Hf", "count": 1, "place_Å": "2.02 1.11 2.07", "from_the_nearest_atom_with_the_most_spin_Å": 3.09, "neighbours": "7 O at 2.03 to 2.25 Å", "spin_on_each_atom": {"HSE06": 0.01, "DD-PBE0": 0.01, "r²SCAN": 0.011, "PBEsol": 0.013}, "spin_in_its_sphere_in_HSE06": {"s": 0.001, "p": 0.001, "d": 0.008}, "isotropic_a_MHz": {"HSE06": 25.8, "DD-PBE0": 26.2, "r²SCAN": 26.9, "PBEsol": 28.7}, "axial_b_MHz": {"HSE06": 2.48, "DD-PBE0": 2.54, "r²SCAN": 2.43, "PBEsol": 2.97}, "principal_values_in_HSE06_MHz": [30.8, 23.6, 23.2], "axis_of_b_in_HSE06": "0.67 0.70 0.25"}, {"nucleus": "¹⁷⁷Hf", "count": 1, "place_Å": "-1.03 -1.59 2.57", "from_the_nearest_atom_with_the_most_spin_Å": 3.1, "neighbours": "7 O at 2.07 to 2.26 Å", "spin_on_each_atom": {"HSE06": 0.006, "DD-PBE0": 0.006, "r²SCAN": 0.007, "PBEsol": 0.008}, "spin_in_its_sphere_in_HSE06": {"p": 0.001, "d": 0.005}, "isotropic_a_MHz": {"HSE06": 18.3, "DD-PBE0": 18.7, "r²SCAN": 19.4, "PBEsol": 21.2}, "axial_b_MHz": {"HSE06": 1.52, "DD-PBE0": 1.56, "r²SCAN": 1.46, "PBEsol": 1.88}, "principal_values_in_HSE06_MHz": [21.3, 16.8, 16.7], "axis_of_b_in_HSE06": "0.60 0.65 -0.47"}, {"nucleus": "¹⁷⁷Hf", "count": 1, "place_Å": "2.49 -2.00 -0.41", "from_the_nearest_atom_with_the_most_spin_Å": 2.22, "neighbours": "6 O at 2.05 to 2.24 Å and 1 N at 2.22 Å", "spin_on_each_atom": {"HSE06": -0.004, "DD-PBE0": -0.004, "r²SCAN": -0.006, "PBEsol": -0.002}, "spin_in_its_sphere_in_HSE06": {"p": -0.001, "d": -0.006}, "isotropic_a_MHz": {"HSE06": -18.9, "DD-PBE0": -18.4, "r²SCAN": -21.4, "PBEsol": -15.8}, "axial_b_MHz": {"HSE06": -0.95, "DD-PBE0": -0.93, "r²SCAN": -1.01, "PBEsol": -0.75}, "principal_values_in_HSE06_MHz": [-20.8, -18.3, -17.6], "axis_of_b_in_HSE06": "0.86 -0.33 -0.39"}, {"nucleus": "¹⁷O", "count": 1, "place_Å": "1.22 -3.48 0.24", "from_the_nearest_atom_with_the_most_spin_Å": 2.72, "neighbours": "3 Hf at 2.05 to 2.11 Å", "spin_on_each_atom": {"HSE06": 0.027, "DD-PBE0": 0.028, "r²SCAN": 0.031, "PBEsol": 0.039}, "spin_in_its_sphere_in_HSE06": {"s": 0.001, "p": 0.023}, "isotropic_a_MHz": {"HSE06": -9.18, "DD-PBE0": -9.01, "r²SCAN": -11.0, "PBEsol": -8.25}, "core's_part_of_a_in_HSE06_MHz": 3.78, "axial_b_MHz": {"HSE06": -4.81, "DD-PBE0": -4.92, "r²SCAN": -5.51, "PBEsol": -6.29}, "principal_values_in_HSE06_MHz": [-18.8, -4.41, -4.32], "axis_of_b_in_HSE06": "-0.42 0.91 0.06", "quadrupole_coupling_eQVzz/h_MHz": {"HSE06": -0.93, "DD-PBE0": -0.9, "r²SCAN": -0.78, "PBEsol": -0.72}, "η_in_HSE06": 0.4}, {"nucleus": "¹⁷O", "count": 1, "place_Å": "1.19 1.75 0.26", "from_the_nearest_atom_with_the_most_spin_Å": 2.63, "neighbours": "2 Hf at 2.02 to 2.10 Å and 1 Sc at 2.10 Å", "spin_on_each_atom": {"HSE06": 0.025, "DD-PBE0": 0.025, "r²SCAN": 0.028, "PBEsol": 0.036}, "spin_in_its_sphere_in_HSE06": {"s": 0.001, "p": 0.019}, "isotropic_a_MHz": {"HSE06": -4.96, "DD-PBE0": -4.82, "r²SCAN": -7.09, "PBEsol": -3.8}, "core's_part_of_a_in_HSE06_MHz": 3.11, "axial_b_MHz": {"HSE06": -3.96, "DD-PBE0": -4.05, "r²SCAN": -4.55, "PBEsol": -5.21}, "principal_values_in_HSE06_MHz": [-12.9, -1.22, -0.77], "axis_of_b_in_HSE06": "-0.27 0.82 0.50", "quadrupole_coupling_eQVzz/h_MHz": {"HSE06": 0.37, "DD-PBE0": 0.34, "r²SCAN": 0.28, "PBEsol": 0.31}, "η_in_HSE06": 0.19}], "agreement_between_methods": {"about": "Each is against HSE06. The overlap is 1 − Σ|s − s′|/Σ(|s| + |s′|) over all atoms, and is 1 where their spins are the same. The counts and the mean are over the shells above that have a principal value of 5 MHz or more in HSE06, and the mean is of the changes' sizes, in the principal value whose axis lies nearest to that of HSE06's largest. DD-PBE0 has nearly HSE06's share of exact exchange in this host, so their agreement is little test.", "DD-PBE0": {"overlap_of_the_atoms'_spins": 0.99, "shells_with_the_same_sign_of_a": "8 of 8", "same_strongest_shell": true, "mean_change_in_the_largest_principal_value_percent": 2}, "r²SCAN": {"overlap_of_the_atoms'_spins": 0.98, "shells_with_the_same_sign_of_a": "8 of 8", "same_strongest_shell": true, "mean_change_in_the_largest_principal_value_percent": 16}, "PBEsol": {"overlap_of_the_atoms'_spins": 0.92, "shells_with_the_same_sign_of_a": "8 of 8", "same_strongest_shell": true, "mean_change_in_the_largest_principal_value_percent": 15}}, "host_crystal": {"space_group": "P2_1/c", "primitive_cell_Å": ["5.1136 0.0000 -0.0068", "0.0000 5.1816 0.0000", "-0.8647 0.0000 5.2237"], "supercell_matrix": [[-1, 2, -1], [1, 2, 1], [2, -1, -1]], "nearest_image_Å": 12.4}, "run_times": ["a rough start in PBEsol or PBEsol+U, an HSE06 relaxation, and the couplings in HSE06 and then in the three other methods, in VASP (144 atoms): 9,518 s on 16 vCPUs (AMD EPYC)."]}